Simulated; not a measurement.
{"formula": "C8H5NOS2", "space_group": "Pna2_1", "property": "effective masses", "method": {"name": "r²SCAN+rVV10 without spin–orbit coupling or phonons, as the bare bands' conductivity masses, averaged over each edge's carriers at 300 K", "program": "The DFT code and BoltzTraP2 26.3.1"}, "notes": ["A carrier's mass is the harmonic mean over directions.", "The distance to the next band is the least at one k-point, among the states within 0.1 eV of the edge.", "Coordinates of k are in the reciprocal axes of the conventional cell.", "The remaining notes are on the crystal's structure and ground state.", "In a crystal of molecules, the gap in r²SCAN+rVV10 was typically 35 to 45% narrower than by G₀W₀ in our tests."], "values": {"electron_mass_mₑ": 4.1, "electron_masses_by_direction_mₑ": {"along c": 2.5, "along b": 4.6, "along a": 8.6}, "electron_density_of_states_mass_mₑ": 3.7, "effective_density_of_conduction_states_at_300_K_per_cm3": 1.8e+20, "conduction_bottom_at": "Γ", "distance_to_the_next_conduction_band_eV": 0.0, "hole_mass_mₑ": 11, "hole_masses_by_direction_mₑ": {"along c": 5.3, "along b": 20, "along a": 29}, "hole_density_of_states_mass_mₑ": 18, "effective_density_of_valence_states_at_300_K_per_cm3": 1.8e+21, "valence_top_at": "near k = (0.5, 0.31, 0.25)", "distance_to_the_next_valence_band_eV": 0.0}, "structure": {"cell": {"a": 11.069, "b": 5.376, "c": 12.976}, "sites": [["C", "4a", 0.0061, 0.0417, 0], ["C", "4a", 0.0386, 0.5535, 0.3363], ["C", "4a", 0.0431, 0.8621, 0.0699], ["C", "4a", 0.0683, 0.3875, 0.8803], ["C", "4a", 0.0945, 0.1935, 0.9556], ["C", "4a", 0.115, 0.7685, 0.7612], ["C", "4a", 0.165, 0.8379, 0.0938], ["C", "4a", 0.2454, 0.0009, 0.0472], ["H", "4a", 0.023, 0.2547, 0.6077], ["H", "4a", 0.0889, 0.9336, 0.4817], ["H", "4a", 0.1236, 0.6456, 0.3533], ["H", "4a", 0.1586, 0.4936, 0.5643], ["H", "4a", 0.1976, 0.6983, 0.147], ["O", "4a", 0.1621, 0.9414, 0.7169], ["N", "4a", 0.2122, 0.174, 0.9798], ["S", "4a", 0.0414, 0.3109, 0.2499], ["S", "4a", 0.1932, 0.5636, 0.8436]], "relaxed_in": "r²SCAN+rVV10", "starting_structure": "a measured one from the Crystallography Open Database"}, "ground_state": {"method": "r²SCAN+rVV10", "program": "dft", "energy_above_hull_meV_per_atom": 258, "magnetic_order": "none"}, "notes_on_the_results": {"notes": ["The remaining notes are on the crystal's structure and ground state.", "Its volume ends 5% smaller than in the measured structure from which it began. The calculation leaves out thermal and zero-point expansion."], "on_the_method": {"known_error": "We have no test on crystals of molecules or on bands as narrow as its electrons' and holes', whose masses depend strongly on the functional, and whose real carriers often hop as small polarons."}}, "run_times": {"this_property": ["r²SCAN+rVV10 single point with band energies, 7 runs (68 atoms, 12 k-points): from 19 s (bands at 1 k-point) to 6.3 min (bands at 320 k-points) on 16 vCPUs (Intel Xeon), summing to 21 min.", "BoltzTraP2, band interpolation and Boltzmann transport (68 atoms, 8 bands, 383 irreducible k-points): 6 s on 4 vCPUs (Intel Xeon).", "Together these used 5.6 vCPU-hours."]}}